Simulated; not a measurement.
{"conductor": "Mo2N (fcc metal with ordered N in half of its octahedral holes)", "space_group": "I4_1/amd (141)", "shape": "a free-standing (101) film with both faces ending in Mo that, as cut, lies 0.94 Å above the next layer, of Mo and N", "atoms_in_the_bare_cut's_repeat": "Mo8N4", "nominal_thickness_nm_at_r²SCAN's_lattice": 0.75, "series": ["The (101) films of Mo2N (fcc metal with ordered N in half of its octahedral holes) with both faces ending in Mo that, as cut, lies 0.94 Å above the next layer, of Mo and N", "Conductors' bare films of about 0.7 nm in thickness"], "about": "The ballistic conductance counts the channels that are open along the current, with the atoms at rest. It's the most that this perfect periodic structure could pass, with ideal contacts, and isn't a resistivity: a real line conducts far less once it's longer than a mean free path, and roughness can scatter its surface's states most.", "method": "Plane-wave PAW DFT in VASP, in r²SCAN, PBEsol, RPBE and PBEsol+SOC, at 450 eV, with the datasets N and Mo_pv, about 15 Å of vacuum and no dipole correction. The structure is r²SCAN's, and in PBEsol and RPBE it's scaled evenly to that method's own bulk volume, without being relaxed again. PBEsol+SOC adds spin–orbit coupling to PBEsol's converged potential, without further self-consistency. The self-consistent run, which gives the work function, has a Gaussian smearing of 0.06 eV, and k-points that span 60 Å or more. In its fixed potential we took the bands and their slopes at 902 k-points in r²SCAN, on a mesh that is 3 times as fine near the Fermi level. Our own script then continued each level linearly across its cell of that mesh, found the chemical potential at 300 K, and averaged the number of open channels over the electrons' energies. The bulk's values are calculated likewise, along the same direction. The nominal thickness is that of a layer that holds the conductor's atoms at the bulk's mean volume for an atom. The excess energy is at 0 K, over as much of the bulk crystal as its atoms make. 1 fΩ m² is 10⁻¹⁵ Ω m², and one quantum is 77.5 µS.", "structure_found_by": "It's a flat cut through the crystal. It keeps r²SCAN's bulk lattice along its plane, in the shortest repeat. PBEsol relaxed all its atoms, both as cut and from a shaken start with no symmetry. The shaken one ended no lower, to within 5 meV, so r²SCAN then relaxed the other. Longer repeats and other packings weren't searched, so it needn't be the lowest form, and a real film might reconstruct or break up. r²SCAN's relaxation has 0.1 eV of smearing, and k-points that span 40 Å or more. With those it also tried a start with parallel moments and one with mixed signs. No moment of 0.1 μB stayed that lowers the cell by 3 meV, so the final runs start with no spin.", "tests": "Our sums gave free electrons' exact conductance within 1% in one, two and three dimensions, but they can miscount at a node or a small gap, usually upwards, unless the mesh there is very fine. Several metals' bulk conductances are within about 1% of those that a second code, our DFT code, gave by another method, and CoSi's and CuAl2's within 3%. A finer mesh moved most tested bulks' by at most about 1%. In seven films, of Cu, Ru, Mo, NiAl, MoP, CoSi and NbAs, a cutoff of 600 eV, 5 Å more vacuum, denser k-points or a finer mesh for the bands moved r²SCAN's conductance by at most 1.1%, its excess energy by 0.4% and its work function by 0.03 eV (0.7%). ", "lab_check": "The conductance hasn't been checked against measurements. The work functions missed our check, on 24 clean faces of ten elements, in films of 1.5 nm or more, against Derry, Kern and Worth's recommended values (as arXiv:1902.07811 quotes them). On average r²SCAN's were 0.28 eV (5.9%) off, PBEsol's 0.20 eV (4.2%) and RPBE's 0.41 eV (8.7%), mostly too low, where our mark was 5%. Their changes between faces were 38 to 43% off, against a mark of 35%, though about 89% had the right sign.", "results": {"r²SCAN": {"ballistic_conductance_along": {"[010]": {"in_quanta_of_2e2_over_h_per_nm_of_width": 5.14, "per_area_of_the_cross_section_per_fOhm_m2": 0.531, "the_bulk's_per_fOhm_m2": 0.922, "over_the_bulk's": 0.576, "quanta_with_the_chemical_potential_shifted_by_eV": {"-0.2": 5.45, "-0.1": 4.95, "+0.1": 4.19, "+0.2": 3.4}, "conductivity_over_the_bulk's_if_all_states_had_one_lifetime": 0.395}, "[1-1-1]": {"in_quanta_of_2e2_over_h_per_nm_of_width": 5.42, "per_area_of_the_cross_section_per_fOhm_m2": 0.561, "the_bulk's_per_fOhm_m2": 0.89, "over_the_bulk's": 0.63, "quanta_with_the_chemical_potential_shifted_by_eV": {"-0.2": 6.14, "-0.1": 5.01, "+0.1": 5.22, "+0.2": 4.31}, "conductivity_over_the_bulk's_if_all_states_had_one_lifetime": 0.352}}, "density_of_states_at_the_chemical_potential_per_eV_and_atom_of_the_conductor": 0.711, "the_bulk's_density_of_states": 0.662, "work_function_eV": 4.09, "excess_energy_eV_per_atom": 0.579, "excess_energy_per_nominal_surface_J_m2": 2.91}, "PBEsol": {"lengths_scaled_by": 0.9936, "ballistic_conductance_along": {"[010]": {"in_quanta_of_2e2_over_h_per_nm_of_width": 4.98, "per_area_of_the_cross_section_per_fOhm_m2": 0.518, "the_bulk's_per_fOhm_m2": 0.954, "over_the_bulk's": 0.542, "quanta_with_the_chemical_potential_shifted_by_eV": {"-0.2": 5.6, "-0.1": 5.24, "+0.1": 4.06, "+0.2": 3.52}, "conductivity_over_the_bulk's_if_all_states_had_one_lifetime": 0.373}, "[1-1-1]": {"in_quanta_of_2e2_over_h_per_nm_of_width": 5.46, "per_area_of_the_cross_section_per_fOhm_m2": 0.568, "the_bulk's_per_fOhm_m2": 0.923, "over_the_bulk's": 0.615, "quanta_with_the_chemical_potential_shifted_by_eV": {"-0.2": 6.53, "-0.1": 5.35, "+0.1": 5.33, "+0.2": 4.54}, "conductivity_over_the_bulk's_if_all_states_had_one_lifetime": 0.358}}, "density_of_states_at_the_chemical_potential_per_eV_and_atom_of_the_conductor": 0.705, "the_bulk's_density_of_states": 0.718, "work_function_eV": 4.13, "excess_energy_eV_per_atom": 0.606, "excess_energy_per_nominal_surface_J_m2": 3.08}, "RPBE": {"lengths_scaled_by": 1.0072, "ballistic_conductance_along": {"[010]": {"in_quanta_of_2e2_over_h_per_nm_of_width": 5.07, "per_area_of_the_cross_section_per_fOhm_m2": 0.52, "the_bulk's_per_fOhm_m2": 0.923, "over_the_bulk's": 0.563, "quanta_with_the_chemical_potential_shifted_by_eV": {"-0.2": 5.59, "-0.1": 5.36, "+0.1": 4.02, "+0.2": 3.37}, "conductivity_over_the_bulk's_if_all_states_had_one_lifetime": 0.387}, "[1-1-1]": {"in_quanta_of_2e2_over_h_per_nm_of_width": 5.46, "per_area_of_the_cross_section_per_fOhm_m2": 0.561, "the_bulk's_per_fOhm_m2": 0.894, "over_the_bulk's": 0.627, "quanta_with_the_chemical_potential_shifted_by_eV": {"-0.2": 6.32, "-0.1": 5.47, "+0.1": 5.15, "+0.2": 4.16}, "conductivity_over_the_bulk's_if_all_states_had_one_lifetime": 0.36}}, "density_of_states_at_the_chemical_potential_per_eV_and_atom_of_the_conductor": 0.775, "the_bulk's_density_of_states": 0.756, "work_function_eV": 3.87, "excess_energy_eV_per_atom": 0.501, "excess_energy_per_nominal_surface_J_m2": 2.48}, "PBEsol+SOC": {"lengths_scaled_by": 0.9936, "ballistic_conductance_along": {"[010]": {"in_quanta_of_2e2_over_h_per_nm_of_width": 4.67, "per_area_of_the_cross_section_per_fOhm_m2": 0.485, "the_bulk's_per_fOhm_m2": 0.941, "over_the_bulk's": 0.516, "quanta_with_the_chemical_potential_shifted_by_eV": {"-0.2": 5.34, "-0.1": 5.0, "+0.1": 3.93, "+0.2": 3.26}, "conductivity_over_the_bulk's_if_all_states_had_one_lifetime": 0.354}, "[1-1-1]": {"in_quanta_of_2e2_over_h_per_nm_of_width": 5.31, "per_area_of_the_cross_section_per_fOhm_m2": 0.552, "the_bulk's_per_fOhm_m2": 0.908, "over_the_bulk's": 0.607, "quanta_with_the_chemical_potential_shifted_by_eV": {"-0.2": 6.13, "-0.1": 5.1, "+0.1": 5.27, "+0.2": 4.36}, "conductivity_over_the_bulk's_if_all_states_had_one_lifetime": 0.356}}, "density_of_states_at_the_chemical_potential_per_eV_and_atom_of_the_conductor": 0.695, "the_bulk's_density_of_states": 0.723}}, "agreement_on_the_conductance_per_area": {"[010]": {"range_across_methods_as_percent_of_their_mean": 9, "it_is": "below the bulk's in every method"}, "[1-1-1]": {"range_across_methods_as_percent_of_their_mean": 3, "it_is": "below the bulk's in every method"}}, "inside_the_film": {"about": "In r²SCAN. The shares of the conductance along [010] weigh each state by its projections on the atoms' spheres, which favour d orbitals.", "layers": 12, "spacings_of_the_top_layers_in_the_bulk_and_here_A": [[0.937, 0.76], [0.052, -0.06], [0.937, 0.948]], "percent_of_the_conductance_by_layer_from_the_top": [["Mo", 18.9], ["Mo", 7.5], ["N", 1.7], ["N", 1.0], ["Mo", 7.8], ["Mo", 13.0], ["Mo", 13.0], ["Mo", 7.8], ["N", 1.0], ["N", 1.7], ["Mo", 7.5], ["Mo", 18.9]]}, "structure_in_r²SCAN": {"repeat_A": [[4.2553, 0.0, 0.0], [2.1277, 4.4976, 0.0]], "currents'_directions": {"[010]": [1.0, 0.0, 0.0], "[1-1-1]": [0.428, 0.904, 0.0]}, "atoms_A": [["Mo", 4.255, 0.305, 7.754], ["Mo", 2.128, 1.809, 8.514], ["N", 4.255, 2.171, 8.454], ["N", 4.255, -0.757, 9.403], ["Mo", 2.128, -0.601, 9.514], ["Mo", 4.255, 1.094, 10.397], ["Mo", 2.128, 2.665, 11.303], ["Mo", 2.128, -0.138, 12.186], ["N", 4.255, 0.018, 12.297], ["N", 2.128, 1.588, 13.246], ["Mo", 4.255, 1.95, 13.186], ["Mo", 0.0, -1.044, 13.946]]}, "run_times": ["r²SCAN relaxation of a bulk crystal, in VASP, 2 runs (6 atoms): 100 to 253 s each on 16 vCPUs (AMD EPYC).", "r²SCAN bands of a bulk crystal, in VASP (6 atoms): 854 s on 32 vCPUs (AMD EPYC).", "PBEsol relaxation of a bulk crystal, in VASP, 2 runs (6 atoms): 68 to 248 s each on 16 vCPUs (AMD EPYC).", "PBEsol bands of a bulk crystal, in VASP (6 atoms): 453 s on 32 vCPUs (AMD EPYC).", "RPBE relaxation of a bulk crystal, in VASP, 2 runs (6 atoms): 70 to 256 s each on 16 vCPUs (AMD EPYC).", "RPBE bands of a bulk crystal, in VASP (6 atoms): 467 s on 32 vCPUs (AMD EPYC).", "PBEsol bands with spin–orbit coupling of a bulk crystal, in VASP (6 atoms): 1,297 s on 32 vCPUs (AMD EPYC).", "PBEsol relaxation of a film, in VASP, 2 runs (12 atoms): 395 to 518 s each on 16 vCPUs (AMD EPYC).", "r²SCAN relaxation of a film, in VASP (12 atoms): 1,339 s on 16 vCPUs (AMD EPYC).", "r²SCAN single point of a film, in VASP, 2 runs (12 atoms): 755 to 1,056 s each on 16 vCPUs (AMD EPYC).", "r²SCAN bands of a film, in VASP (12 atoms): 7,453 s on 16 vCPUs (Intel Xeon).", "r²SCAN single point of a bulk crystal, in VASP (6 atoms): 1,209 s on 16 vCPUs (AMD EPYC).", "PBEsol bands of a film, in VASP (12 atoms): 2,839 s on 16 vCPUs (AMD EPYC).", "PBEsol single point of a bulk crystal, in VASP (6 atoms): 386 s on 16 vCPUs (AMD EPYC).", "RPBE bands of a film, in VASP (12 atoms): 2,885 s on 16 vCPUs (Intel Xeon).", "RPBE single point of a bulk crystal, in VASP (6 atoms): 335 s on 16 vCPUs (AMD EPYC).", "PBEsol bands with spin–orbit coupling of a film, in VASP (12 atoms): 19,505 s on 16 vCPUs (Intel Xeon)."]}